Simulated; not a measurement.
{"material": "amorphous B₆₅Si₃₅ oxide", "family": "silicate glasses and oxynitrides", "design": {"base": "Si", "second": "B", "second_percent": 65, "third": null, "third_percent": 0, "fourth": null, "fourth_percent": 0, "nitrogen": 0}, "nominal_atomic_percent": {"B": 24.3, "O": 62.62, "Si": 13.08}, "method": "The learned potential PET-MAD-S 1.6 cooled 6 melts of about 99 atoms (starting temperature 4100 to 4500 K) at 110 to 120 K/ps, with its pressure corrected to DFT's, to 45% of their starting temperature, and then to 300 K in a few ps. r²SCAN+rVV10 then relaxed each glass's atoms and volume at 0 K. Springs kept the hot anions from pairing. So fast a quench leaves more disorder than a real glass has, and the composition may really crystallise or unmix. VASP then calculated the cells in r²SCAN+rVV10 at one k-point, without spin. A cell counts as relaxed if no force is over 0.15 eV/Å. A learned potential proposes how the ions follow a strain or a field, and directions in which it slides are pinned. That can leave one cell's modulus a fifth too high. The moduli are Voigt's averages, an upper bound. Neighbours are counted within 1.32 times the cation's usual distance to its three nearest anions, and their means are over the cations. The mean bond length averages each kind of bond's median. The formation energy is from the elements' crystals and molecules, whose runs had their own cutoff and k-meshes, with no correction. The electrons' responses are plain r²SCAN's. The spectrum is of independent electrons on a finer mesh, with the empty bands raised by HSE06's shift. Tauc's line is fitted where α is 30,000 to 200,000 per cm, and no gap is given where it ends well below the cells' lowest transitions. The index is at 633 nm, from ε∞ in a finite field, with that spectrum's dispersion.", "check_against_measurements": {"summary": "Against measurements on dense films and bulk glasses of oxides and oxynitrides, this method's mean error, and its root-mean-square error in a change, were: density 1% low and 5% (45 cases); Young's modulus 18% low and 21% (29 cases); index 1% high and 3% (34 cases); dielectric constant κ 3% low and 37% (76 cases); Tauc gap 13% low and 23% (31 cases, and 1 with no value). Over amorphous materials of all sorts, they were 1% high and 2% for 50 bond lengths, and 1% high and 13% for 53 coordination numbers. No formation energy or thermal conductivity was compared.", "properties": {"density": {"bar": "met", "least_change_taken_as_resolved": "12%"}, "Young's modulus": {"bar": "missed, with an error in a change of 21% (23% among films), against a bar of 11% and 64% for predicting no change", "least_change_taken_as_resolved": "26%"}, "refractive index": {"bar": "missed, with an error in a change of 4.1% among films, against a bar of 3.5% and 19% for predicting no change", "least_change_taken_as_resolved": "7%"}, "dielectric constant κ": {"bar": "missed, with an error in a change of 37% (45% among films), against a bar of 15% and 90% for predicting no change", "least_change_taken_as_resolved": "57%"}, "Tauc gap": {"bar": "missed, with an error in a change of 23%, against a bar of 9% and 39% for predicting no change", "least_change_taken_as_resolved": "26%"}, "mean bond length": {"bar": "missed, with an error in a change of 2.7% among films, against a bar of 2% and 22% for predicting no change", "least_change_taken_as_resolved": "4%"}, "mean coordination number": {"bar": "missed, with an error in a change of 13% (15% among films), against a bar of 10% and 69% for predicting no change", "least_change_taken_as_resolved": "17%"}}}, "density_g_per_cm3": {"mean": 1.958, "standard_error": 0.04, "cells": 6}, "youngs_modulus_gpa": {"mean": 31.007, "standard_error": 2.029, "cells": 6}, "refractive_index": {"mean": 1.451, "standard_error": 0.013, "cells": 4}, "static_dielectric_constant": {"mean": 3.405, "standard_error": 0.099, "cells": 4}, "tauc_gap_ev": {"mean": 8.25, "standard_error": 0.119, "cells": 4}, "mean_coordination": {"mean": 3.347, "standard_error": 0.005, "cells": 6}, "mean_bond_length_angstrom": {"mean": 1.473, "standard_error": 0.0, "cells": 6}, "formation_energy_ev_per_atom": {"mean": -2.693, "standard_error": 0.004, "cells": 6}, "reuss_lower_bound_on_youngs_modulus_gpa": 22.329, "neighbours": {"B": {"O": {"number": 2.993, "median_distance_angstrom": 1.367}}, "O": {"B": {"number": 1.159, "median_distance_angstrom": 1.367}, "Si": {"number": 0.839, "median_distance_angstrom": 1.619}}, "Si": {"O": {"number": 4.0, "median_distance_angstrom": 1.619}}}, "spectrum": {"note": "Near and below the gap it includes the defect states that so fast a quench leaves.", "photon_energy_ev": [7.3, 7.8, 8.3, 8.8, 9.3, 9.8, 10.3, 10.8, 11.3], "epsilon_2": [0.0, 0.001, 0.033, 0.241, 0.81, 1.362, 1.673, 1.731, 1.712]}, "notes_on_the_results": {"remarks": ["HSE06's highest filled and lowest empty levels at Γ, which may be a defect's, lie 7.49, 7.66, 7.50, 7.55 eV apart in the cells. It puts the six levels on each side of the gap 1.14 eV further apart, on average, than r²SCAN does.", "Tauc's line is fitted to the cells' mean r²SCAN spectrum of independent electrons, raised by that much, where α is 30,000 to 200,000 cm⁻¹. α first reaches 10,000 cm⁻¹ at 8.35 eV and 100,000 cm⁻¹ at 9.00 eV.", "The cells' own indices are 1.484, 1.458, 1.426, 1.434, and those cells' mean density is 1.935 g/cm³."]}, "run_times": ["melt and quench on the learned potential PET-MAD-S 1.6 (with VASP's single points, to correct its pressure), 6 runs (99 atoms): 6,152 to 10,093 s each on 4 vCPUs (AMD EPYC).", "r²SCAN+rVV10 relaxation in VASP, 6 runs (99 atoms): 275 to 1,279 s each on 16 vCPUs (AMD EPYC, Intel Xeon).", "r²SCAN response to a field in VASP, 4 runs (99 atoms): 839 to 1,446 s each on 16 vCPUs (AMD EPYC).", "r²SCAN response to a field in VASP (again, by damped steps, as the Born charges had missed their sum rule), 4 runs (99 atoms): 1,218 to 2,080 s each on 16 vCPUs (AMD EPYC, Intel Xeon).", "r²SCAN+rVV10 force constants in VASP, 4 runs (99 atoms): 429 to 617 s each on 16 vCPUs (AMD EPYC, Intel Xeon).", "r²SCAN+rVV10 elastic constants in VASP, 6 runs (99 atoms): 651 to 1,159 s each on 16 vCPUs (AMD EPYC).", "HSE06 levels in VASP, 4 runs (99 atoms): 124 to 151 s each on 16 vCPUs (AMD EPYC, Intel Xeon).", "r²SCAN optical spectrum in VASP, 4 runs (99 atoms): 510 to 611 s each on 16 vCPUs (AMD EPYC)."]}